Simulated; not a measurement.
{"formula": "Cu2CdI2Br2", "space_group": "P2", "property": "spin–orbit splittings at the band edges", "method": {"name": "r²SCAN with spin–orbit coupling", "program": "dft", "known_error": "In our tests on 11 semiconductors with no atom heavier than tellurium, r²SCAN's split-off energies were typically 5% under the measured ones (in Carrier and Wei, arXiv:cond-mat/0403409), while its gaps are usually too narrow, and its spin splittings have had only one test against measurement (Sakano et al., arXiv:1205.3005)."}, "notes": ["The bands, and so the gap, were made self-consistent with spin–orbit coupling, with no atom moved.", "Coordinates of k are in the reciprocal axes of the conventional cell.", "The remaining notes are on the crystal's structure and ground state.", "r²SCAN binds monovalent Cu in halides too weakly against divalent Cu and the metal, by 0.3 to 0.5 eV for each Cu atom in our tests against measurement. So it makes the real CuCl, CuBr and CuI unstable, and halides with less Cu too stable.", "r²SCAN+rVV10 puts Cu's and Ag's filled d levels too high, so such a compound's gap is typically 1 to 2 eV too narrow, and can close."], "caution": "Some of these results are doubtful; see the notes after them.", "structure": {"cell": {"a": 5.931, "b": 5.744, "c": 6.045, "beta": 91.93}, "sites": [["Cu", "1a", 0, 0, 0], ["Cu", "1c", 0.5, 0.5063, 0], ["Cd", "1b", 0, 0.5134, 0.5], ["I", "2e", 0.2765, 0.232, 0.2501], ["Br", "2e", 0.2552, 0.7669, 0.7726]], "relaxed_in": "r²SCAN+rVV10", "starting_structure": "a calculated one from the Open Quantum Materials Database"}, "values": {"r²SCAN_gap_without_the_coupling_eV": 1.36, "r²SCAN_gap_with_the_coupling_eV": 1.28, "valence_top_at": "near k = (0.02, 0, 0)", "conduction_bottom_at": "Γ", "valence_split_off_energy_eV": 0.2, "valence_spin_splitting_meV": 11, "valence_spin_splitting_coefficient_α_eV_Å": 0.3, "conduction_spin_splitting_meV": 0, "conduction_spin_splitting_coefficient_α_eV_Å": 0.18}, "ground_state": {"method": "r²SCAN+rVV10", "program": "dft", "energy_above_hull_meV_per_atom": 78, "magnetic_order": "none"}, "notes_on_the_results": {"notes": ["r²SCAN's gap with the coupling, 1.28 eV, is well under HSE06's with spin–orbit coupling, 2.21, which can make the spin splittings many times too large.", "Without the coupling, the valence edge at Γ has three levels within 81 meV. With it, the second pair of levels there lies 51 meV lower than the first, and the third 234 meV lower. That fits one threefold level which the crystal field has split, with a split-off energy of 199 meV, though the levels' orbitals weren't examined.", "Without the coupling, the conduction edge isn't a threefold level that lies clear of the other bands, so it gets no split-off energy.", "Spins at the valence edge: the band's two branches lie 11 meV apart. The edge lies 0.022 Å⁻¹ from Γ, where time reversal makes them meet, and 2.7 meV higher than the band there. Near Γ they part by 2αk, with a linear coefficient α of 0.30 eV Å along [3 0 2] and 0.09 across it. The spins keep mostly to one axis, roughly along [1 0 −1]. Their component along it makes up 95% of their squared length, with each direction of k weighted by its splitting squared. But the spin–orbit field that splits the branches keeps less to one axis than the spins do, since they follow it more fully along some axes than along others. The field's share, which is the largest α² over the sum of α² along α's three principal axes, is 85%, and counts as the overall share. Rashba's pattern makes up 59% of the spins' squared length, with the same weights.", "Spins at the conduction edge: the band's two branches lie within 1 meV of each other. Near Γ they part by 2αk, with a linear coefficient α of 0.18 eV Å along [1 0 −1], 0.14 roughly along [1 0 1], and next to nothing at right angles to both. The spins circle round the point at right angles to k, in Rashba's pattern. Their component along any one axis makes up at most 62% of their squared length, with each direction of k weighted by its splitting squared. Rashba's pattern makes up 94% of the spins' squared length, with the same weights."]}, "run_times": {"this_property": ["r²SCAN single point, 2 runs (7 atoms): 13 s (48 k-points) and 34 s (200 k-points) on 4 vCPUs (Intel Xeon).", "r²SCAN single point with band energies, 2 runs (7 atoms, 48 k-points): 6 s (bands at 5 k-points) and 15 s (bands at 114 k-points) on 4 vCPUs (AMD EPYC).", "r²SCAN+SOC single point with band energies (7 atoms, 48 k-points, with a search for the band edges over many further k-points): 22 s on 16 vCPUs (Intel Xeon).", "Together these used 10 vCPU-minutes."]}}